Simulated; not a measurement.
{"formula": "BaMg4Si2", "space_group": "Cmmm", "property": "electric field gradients and quadrupole couplings", "method": {"name": "r²SCAN", "program": "dft", "known_error": "In our tests on 74 crystals, 83 quadrupole couplings of various elements lay typically 10% from the measured ones, and within 25% four times in five, though small ones can be far off."}, "notes": ["The gradients are for atoms at rest. Vzz is the tensor's principal value of largest size. A coupling is the size of eQVzz/h, for the isotope's tabulated quadrupole moment Q (Stone, IAEA, INDC(NDS)-0833, 2021). A site's number counts its element's sites in the structure's order."], "caution": "Some of these results are doubtful; see the notes after them.", "values": {"sites": {"Ba": {"Vzz_1e21_V_per_m2": 5.16, "asymmetry": 0.02, "isotope": "137Ba", "quadrupole_coupling_size_MHz": 29.4, "highest_NQR_line_MHz": 14.7}, "Mg1": {"Vzz_1e21_V_per_m2": 0.9, "asymmetry": 0.53, "Vzz_axis": "along a", "isotope": "25Mg", "quadrupole_coupling_size_MHz": 4.31, "highest_NQR_line_MHz": 1.23}, "Mg2": {"Vzz_1e21_V_per_m2": -0.93, "asymmetry": 0.95, "Vzz_axis": "along a", "isotope": "25Mg", "quadrupole_coupling_size_MHz": 4.49, "highest_NQR_line_MHz": 1.2}, "Si": {"Vzz_1e21_V_per_m2": 3.68, "asymmetry": 0.11}}}, "structure": {"cell": {"a": 4.554, "b": 15.951, "c": 4.566}, "sites": [["Ba", "2a", 0, 0, 0], ["Mg", "4i", 0, 0.3204, 0], ["Mg", "4j", 0, 0.1768, 0.5], ["Si", "4j", 0, 0.4209, 0.5]], "relaxed_in": "r²SCAN", "starting_structure": "a calculated one from the Alexandria database"}, "ground_state": {"method": "r²SCAN", "program": "dft", "energy_above_hull_meV_per_atom": 35, "magnetic_order": "none"}, "notes_on_the_results": {"notes": ["At Ba and Si, a coarser mesh of k-points may change the gradient by up to a quarter, or by 0.04 × 10²¹ V/m² where it is small.", "Where the asymmetry is near 1, Vzz's sign and axis say little."]}, "run_times": {"this_property": ["r²SCAN single point with electric field gradients, 2 runs (7 atoms): 6 s (1,188 k-points) and 10 s (2,496 k-points) on 16 vCPUs (AMD EPYC)."]}}